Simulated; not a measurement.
{"material": "amorphous Ti₄₉Ta₂₃Ge₂₀Nb₈ oxide", "nominal_atomic_percent": {"Ge": 6.34, "Nb": 2.54, "O": 68.3, "Ta": 7.29, "Ti": 15.53}, "how_its_cells_were_made": "The learned potential PET-MAD-S 1.6 cooled 6 melts of about 101 atoms (starting temperature 3000 to 3300 K) at 66 to 73 K/ps, with its pressure corrected to DFT's, to 45% of their starting temperature, and then to 300 K in a few ps. VASP, in r²SCAN+rVV10 without spin, then relaxed each glass's atoms and volume at 0 K. Springs kept the hot anions from pairing. So fast a quench leaves more disorder than a real glass has, and the composition may really crystallise or unmix.", "cell": "Number 4 of 6. One cell's values scatter about the glass's.", "atoms_in_the_cell": {"Ge": 6, "Nb": 3, "O": 69, "Ta": 7, "Ti": 16}, "structure": {"method": "A learned potential's quench, last relaxed in r²SCAN+rVV10 by our DFT code.", "cubic_cell_side_angstrom": 11.158, "positions_angstrom": {"Ge": [[2.12, 5.68, 7.22], [3.97, 9.83, 7.32], [9.62, 5.38, 3.4], [2.78, 7.85, 5.32], [3.22, 2.81, 8.01], [4.33, 1.22, 5.66]], "Nb": [[10.08, 8.53, 9.55], [2.33, 4.68, 0.74], [9.44, 6.08, 0.06]], "O": [[0.2, 3.33, 8.8], [8.06, 4.69, 3.72], [1.97, 7.12, 8.19], [6.04, 7.02, 3.93], [2.3, 10.57, 2.76], [0.72, 9.03, 9.69], [5.38, 5.52, 10.0], [8.04, 6.57, 6.26], [8.74, 1.86, 3.66], [4.51, 4.82, 3.38], [4.89, 10.06, 1.02], [9.55, 1.96, 0.67], [4.11, 2.81, 9.57], [9.02, 10.41, 6.51], [2.64, 6.13, 5.61], [3.95, 1.45, 1.6], [11.03, 10.61, 4.65], [1.85, 2.78, 6.79], [9.34, 6.6, 2.15], [2.2, 3.49, 2.65], [10.27, 6.03, 4.88], [6.79, 9.06, 5.75], [1.28, 8.68, 5.71], [2.46, 6.05, 2.13], [0.13, 1.24, 2.65], [2.32, 8.42, 0.51], [8.92, 8.37, 4.11], [0.32, 6.34, 0.63], [4.04, 3.97, 0.86], [6.66, 2.97, 0.22], [7.26, 3.01, 5.94], [1.08, 3.37, 0.2], [9.68, 4.33, 10.82], [6.82, 0.29, 10.28], [6.72, 3.6, 8.71], [7.68, 0.48, 1.4], [3.36, 10.99, 6.14], [9.69, 8.29, 0.2], [8.91, 2.11, 9.39], [6.01, 2.62, 3.14], [0.25, 10.69, 7.59], [7.7, 0.98, 7.69], [5.99, 0.57, 5.35], [9.93, 10.38, 2.08], [2.11, 11.15, 11.1], [7.62, 9.08, 1.85], [9.67, 6.67, 9.36], [4.57, 2.29, 6.99], [0.44, 5.22, 7.0], [5.07, 6.97, 1.31], [9.27, 4.43, 7.28], [5.59, 10.32, 7.81], [2.88, 9.69, 8.69], [9.95, 1.92, 7.05], [3.62, 2.0, 4.3], [4.45, 7.88, 9.78], [2.44, 1.23, 8.61], [6.81, 8.65, 10.49], [9.08, 10.01, 9.1], [3.34, 7.93, 3.69], [3.2, 4.6, 8.02], [0.26, 8.55, 2.67], [0.08, 3.18, 4.94], [10.63, 4.25, 2.54], [10.25, 7.98, 7.23], [10.98, 0.82, 9.69], [4.04, 8.33, 6.46], [2.6, 5.93, 10.52], [7.61, 6.22, 0.12]], "Ta": [[6.97, 10.73, 6.59], [8.07, 3.0, 7.64], [10.81, 9.57, 6.23], [4.19, 3.03, 2.77], [2.66, 7.77, 9.85], [1.49, 11.05, 9.35], [6.66, 10.1, 0.48]], "Ti": [[9.62, 0.54, 8.23], [7.78, 1.68, 10.98], [9.34, 1.0, 2.17], [1.32, 7.43, 1.64], [9.26, 8.58, 2.32], [5.9, 7.01, 10.88], [0.55, 2.97, 3.27], [5.47, 3.76, 10.16], [9.77, 6.16, 6.64], [0.5, 10.48, 3.0], [7.46, 3.03, 4.13], [10.76, 2.82, 10.34], [4.52, 6.6, 3.0], [0.16, 3.3, 6.85], [3.31, 11.01, 1.32], [7.41, 7.62, 4.92]]}}, "density": {"method": "The volume that VASP's r²SCAN+rVV10 gave after the learned potential's quench.", "known_error": "It was 4% from the measured density (root mean square) in 45 oxide glasses and dense films.", "g_per_cm3": 4.6}, "thermal_conductivity": {"method": "Calculated by the harmonic theory of Allen and Feldman, in r²SCAN+rVV10 without spin, by our plane-wave PAW DFT code. That relaxed the cell's atoms again at its volume, to 0.003 eV/Å, and found its force constants by perturbation theory, at 500 eV and Γ. They were interpolated to 4×4×4 wavevectors, with the long-ranged forces of the Born charges. A mode's diffusivity sums its couplings to the others by the heat flux, and we gave that sum's delta function a Gaussian's standard deviation of 1.1 meV, which is four spacings of the lower half of the modes. The modes have Bose–Einstein statistics, and the structure is frozen at every temperature. Anharmonicity, the long free paths of sound waves, any electrons' heat and a film's interfaces are left out.", "known_error": "It usually reads low, and it failed its check on films. For about 55 bulk oxide glasses at room temperature, it gave a median 0.8 of the measured value, and 0.65 to 1.1 for eight in ten. About a quarter of those were measured as diffusivities, which we multiplied by our own heat capacities. For 19 oxide and nitride films the median was 0.8 too, but that range was 0.5 to 1.6, and it predicted the changes between one laboratory's films no better than assuming none. In–Zn and In–Ga–Zn oxides read 0.45 to 0.75, and no oxide of Hf or Zr could be checked. Other temperatures are nearly unchecked, and the cold values can be much lower still, as Si₃N₄'s was at 100 K.", "cautions": ["Some of these results are doubtful; see the notes after them."], "at_300_k_w_per_m_k": 0.773, "along_x_y_and_z_at_300_k_w_per_m_k": [0.736, 0.863, 0.72], "by_temperature_w_per_m_k": {"100 K": 0.399, "150 K": 0.544, "200 K": 0.645, "250 K": 0.718, "300 K": 0.773, "400 K": 0.846, "500 K": 0.89, "600 K": 0.917}, "notes_on_the_results": {"cautions": ["In this cell, some interpolated modes away from Γ are imaginary, and are left out."]}}, "dielectric_response": {"method": "Perturbation theory in r²SCAN+rVV10 by our DFT code, on a shifted 2×2×2 mesh, with the ions' part from the harmonic modes at Γ. One soft mode can dominate that part in a cell.", "known_error": "These weren't themselves checked against measurements. In 356 oxide cells both constants were a median 2% above those of a method in VASP, whose static constant erred by about 25% against measured oxides. That one was 1.6 to 1.8 times too high for five of nine films with much La or Zr, and only 0.4 to 0.6 of the four highest measured constants, those of Nb₂O₅, SrTa₂O₆, LaLuO₃ and a bismuth borate.", "electronic_dielectric_constant": 4.2, "static_dielectric_constant": 16.5, "mean_born_charges_e": {"Ge": 3.86, "Nb": 5.59, "O": -2.38, "Ta": 6.24, "Ti": 5.04}}, "run_times": ["r²SCAN+rVV10 relaxation, perturbation theory with a field and Allen–Feldman sums in our DFT code (101 atoms): 568 s on 16 vCPUs (AMD EPYC)."]}